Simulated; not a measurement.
{"formula": "Ni3VSb2(PO4)6", "space_group": "R3", "property": "Bader charges", "method": {"name": "r²SCAN+U (U = 2.4 eV on Ni and 1 eV on V), with Bader's analysis of the density", "program": "our DFT code", "known_error": "In our tests on over 100 crystals, our DFT code's and VASP's mean charges of an element differed by 0.01 e in the median, and by about 0.3 e at most, in perchlorates, where our DFT code's match a calculation with all the electrons."}, "notes": ["Sites are numbered by element in the order of the structure's list, and are given only where an element's atoms differ by 0.05 e or more.", "A Bader charge is not an oxidation state: in a salt it's usually smaller, and in an alloy it also counts how the atoms share the space.", "Our own script averages the atoms' charges, and gives any maximum of the density on a bond between two like atoms of a non-metal or metalloid to those atoms.", "The values leave out spin–orbit coupling.", "The remaining notes are on the crystal's structure and ground state.", "In our tests on oxides of divalent Mn or Ni, the gap in r²SCAN with a U was mostly too narrow, by up to 1.8 eV.", "r²SCAN+U can choose the wrong magnetic order, or give one to a crystal that really has none."], "structure": {"cell": {"a": 8.561, "c": 21.573}, "sites": [["Ni", "3a", 0, 0, 0], ["Ni", "3a", 0, 0, 0.1989], ["Ni", "3a", 0, 0, 0.4937], ["V", "3a", 0, 0, 0.7036], ["Sb", "3a", 0, 0, 0.3513], ["Sb", "3a", 0, 0, 0.8667], ["P", "9b", 0.0384, 0.6653, 0.7599], ["P", "9b", 0.0486, 0.3778, 0.2635], ["O", "9b", -0.0097, 0.1982, 0.5366], ["O", "9b", 0.0085, 0.1858, 0.6541], ["O", "9b", 0.0139, 0.836, 0.7539], ["O", "9b", 0.0281, 0.811, 0.035], ["O", "9b", 0.0249, 0.1871, 0.2731], ["O", "9b", 0.1344, 0.6874, 0.8203], ["O", "9b", 0.1591, 0.6619, 0.0926], ["O", "9b", 0.1681, 0.4799, 0.5962]], "relaxed_in": "r²SCAN+U (U = 2.4 eV on Ni and 1 eV on V)", "starting_structure": "a calculated one from the Materials Project"}, "values": {"mean_charges_e": {"Ni": 1.47, "V": 2.48, "Sb": 2.27, "P": 3.88, "O": -1.45}, "charges_of_unlike_sites_e": {"Sb1": 2.4, "Sb2": 2.13, "O1": -1.5, "O2": -1.41, "O3": -1.34, "O4": -1.51, "O5": -1.44, "O6": -1.5, "O7": -1.42, "O8": -1.46}, "mean_basin_volumes_Å3": {"Ni": 8.9, "V": 6.1, "Sb": 17.6, "P": 2.9, "O": 15.2}}, "ground_state": {"method": "r²SCAN+U", "program": "our DFT code", "energy_above_hull_meV_per_atom": 122, "magnetic_order": "antiferromagnetic"}, "run_times": {"this_property": ["Our DFT code, r²SCAN+U single point with Bader charges (72 atoms, 49 k-points, spin-polarised): 1.8 min on 16 vCPUs (AMD EPYC)."]}}